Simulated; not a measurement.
{"series": "Guests in Mo₃Si, on the Mo site", "what_changes": "the guest", "about": "These values are gathered from the members' own records, and the series may have further members that aren't given here. A pair of members is compared in the methods that have both. The methods disagree on it if two put it in opposite orders, each by more than any stated margin, and it's otherwise too close to tell if one is within that margin. Signs are counted likewise. A percentage is null where the mean size is within the margin. Agreement between methods doesn't show that they're right.", "quantities": [{"quantity": "the solution energy from the guest's element, with the replaced atom going to its own pure element, in eV", "methods_and_checks": ["Calculated in the DFT code at 0 K, at r²SCAN's structures, which began from a learned potential's search. The other methods are single points. These solution energies haven't been checked against measurements."], "members": [{"member": "Li", "r²SCAN": 1.21, "PBEsol": 1.24, "RPBE": 1.12, "optB86b-vdW": 1.14}, {"member": "Be", "r²SCAN": 1.51, "PBEsol": 1.47, "RPBE": 1.35, "optB86b-vdW": 1.42}, {"member": "Na", "r²SCAN": 3.36, "PBEsol": 3.51, "RPBE": 3.45, "optB86b-vdW": 3.28}, {"member": "Al", "r²SCAN": 0.91, "PBEsol": 0.98, "RPBE": 0.9, "optB86b-vdW": 0.95}, {"member": "K", "r²SCAN": 6.65, "PBEsol": 6.32, "RPBE": 6.68, "optB86b-vdW": 6.09}, {"member": "Ca", "r²SCAN": 2.9, "PBEsol": 2.7, "RPBE": 2.93, "optB86b-vdW": 2.51}, {"member": "Sc", "r²SCAN": -0.05, "PBEsol": -0.07, "RPBE": 0.07, "optB86b-vdW": -0.16}, {"member": "Ti", "r²SCAN": -0.94, "PBEsol": -0.91, "RPBE": -0.81, "optB86b-vdW": -0.93}, {"member": "V", "r²SCAN": -0.58, "PBEsol": -0.52, "RPBE": -0.51, "optB86b-vdW": -0.53}, {"member": "Cr", "r²SCAN": 0.53, "PBEsol": 0.24, "RPBE": 0.24, "optB86b-vdW": 0.23}, {"member": "Mn", "r²SCAN": 0.59, "PBEsol": 0.53, "RPBE": 0.47, "optB86b-vdW": 0.5}, {"member": "Fe", "r²SCAN": 1.07, "PBEsol": 0.88, "RPBE": 0.84, "optB86b-vdW": 0.86}, {"member": "Co", "r²SCAN": 1.29, "PBEsol": 1.11, "RPBE": 1.06, "optB86b-vdW": 1.08}, {"member": "Ni", "r²SCAN": 1.34, "PBEsol": 1.25, "RPBE": 1.15, "optB86b-vdW": 1.2}, {"member": "Cu", "r²SCAN": 1.97, "PBEsol": 1.95, "RPBE": 1.83, "optB86b-vdW": 1.89}, {"member": "Zn", "r²SCAN": 1.92, "PBEsol": 1.93, "RPBE": 1.87, "optB86b-vdW": 1.89}, {"member": "Ga", "r²SCAN": 1.8, "PBEsol": 1.73, "RPBE": 1.73, "optB86b-vdW": 1.76}, {"member": "Ge", "r²SCAN": 2.21, "PBEsol": 1.91, "RPBE": 1.97, "optB86b-vdW": 1.98}, {"member": "Y", "r²SCAN": 1.77, "PBEsol": 1.59, "RPBE": 1.72, "optB86b-vdW": 1.48}, {"member": "Zr", "r²SCAN": -0.07, "PBEsol": -0.11, "RPBE": -0.04, "optB86b-vdW": -0.15}, {"member": "Nb", "r²SCAN": -0.38, "PBEsol": -0.34, "RPBE": -0.33, "optB86b-vdW": -0.35}, {"member": "Ru", "r²SCAN": 0.53, "PBEsol": 0.58, "RPBE": 0.5, "optB86b-vdW": 0.55}, {"member": "Rh", "r²SCAN": 0.7, "PBEsol": 0.72, "RPBE": 0.63, "optB86b-vdW": 0.68}, {"member": "Pd", "r²SCAN": 1.5, "PBEsol": 1.41, "RPBE": 1.37, "optB86b-vdW": 1.39}, {"member": "Ag", "r²SCAN": 3.19, "PBEsol": 3.0, "RPBE": 3.01, "optB86b-vdW": 2.98}, {"member": "Cd", "r²SCAN": 3.43, "PBEsol": 3.34, "RPBE": 3.37, "optB86b-vdW": 3.3}, {"member": "In", "r²SCAN": 3.27, "PBEsol": 3.27, "RPBE": 3.32, "optB86b-vdW": 3.28}, {"member": "Sn", "r²SCAN": 3.31, "PBEsol": 3.23, "RPBE": 3.22, "optB86b-vdW": 3.27}, {"member": "Sb", "r²SCAN": 3.69, "PBEsol": 3.43, "RPBE": 3.45, "optB86b-vdW": 3.51}, {"member": "La", "r²SCAN": 3.96, "PBEsol": 3.6, "RPBE": 3.65, "optB86b-vdW": 3.51}, {"member": "Hf", "r²SCAN": -0.13, "PBEsol": -0.1, "RPBE": 0.0, "optB86b-vdW": -0.13}, {"member": "Ta", "r²SCAN": -0.26, "PBEsol": -0.2, "RPBE": -0.18, "optB86b-vdW": -0.2}, {"member": "W", "r²SCAN": 0.36, "PBEsol": 0.34, "RPBE": 0.34, "optB86b-vdW": 0.34}, {"member": "Re", "r²SCAN": 0.42, "PBEsol": 0.48, "RPBE": 0.45, "optB86b-vdW": 0.47}, {"member": "Os", "r²SCAN": 0.88, "PBEsol": 0.94, "RPBE": 0.86, "optB86b-vdW": 0.9}, {"member": "Ir", "r²SCAN": 0.85, "PBEsol": 0.91, "RPBE": 0.81, "optB86b-vdW": 0.87}, {"member": "Pt", "r²SCAN": 1.29, "PBEsol": 1.27, "RPBE": 1.19, "optB86b-vdW": 1.24}, {"member": "Au", "r²SCAN": 2.93, "PBEsol": 2.76, "RPBE": 2.74, "optB86b-vdW": 2.75}, {"member": "Bi", "r²SCAN": 5.33, "PBEsol": 4.97, "RPBE": 4.96, "optB86b-vdW": 4.96}], "agreement": {"margin": 0.05, "all methods": {"on_each_member's_sign": {"agree": 36, "disagree": 1, "too_close_to_tell": 2}, "on_each_pair's_order": {"agree": 705, "disagree": 8, "too_close_to_tell": 28}}, "PBEsol against r²SCAN": {"on_each_member's_sign": {"agree": 38, "disagree": 0, "too_close_to_tell": 1}, "on_each_pair's_order": {"agree": 712, "disagree": 7, "too_close_to_tell": 22}, "mean_difference": -0.0749, "mean_absolute_difference_as_percent_of_the_mean_size": 6.3, "mean_absolute_difference_in_changes_between_members_as_percent_of_their_mean_size": 8.3}, "RPBE against r²SCAN": {"on_each_member's_sign": {"agree": 36, "disagree": 0, "too_close_to_tell": 3}, "on_each_pair's_order": {"agree": 714, "disagree": 5, "too_close_to_tell": 22}, "mean_difference": -0.0738, "mean_absolute_difference_as_percent_of_the_mean_size": 6.6, "mean_absolute_difference_in_changes_between_members_as_percent_of_their_mean_size": 8.1}, "optB86b-vdW against r²SCAN": {"on_each_member's_sign": {"agree": 38, "disagree": 0, "too_close_to_tell": 1}, "on_each_pair's_order": {"agree": 711, "disagree": 4, "too_close_to_tell": 26}, "mean_difference": -0.114, "mean_absolute_difference_as_percent_of_the_mean_size": 7.3, "mean_absolute_difference_in_changes_between_members_as_percent_of_their_mean_size": 8.8}}}, {"quantity": "the migration barrier of the guest and a vacancy as a pair, along the easiest direction, in eV", "methods_and_checks": ["Calculated in the DFT code at 0 K, at r²SCAN's structures, which began from a learned potential's search. The other methods are single points. In compounds, activation energies were on average 51% off the measured ones, and 9 of 10 were too high. That misses our mark for the values."], "members": [{"member": "Li", "r²SCAN": 2.45, "PBEsol": 2.42, "RPBE": 2.24, "optB86b-vdW": 2.27}, {"member": "Be", "note": "A host atom's hop limits the path, and atoms can take wrong sites well under its top. Cycles with two host atoms on wrong sites weren't tried, so the barrier is an upper bound. Its own record lists a doubt.", "r²SCAN": 1.52, "PBEsol": 1.48, "RPBE": 1.32, "optB86b-vdW": 1.35}, {"member": "Na", "r²SCAN": 3.58, "PBEsol": 3.56, "RPBE": 3.36, "optB86b-vdW": 3.38}, {"member": "Al", "note": "A host atom's hop limits the path, and atoms can take wrong sites well under its top. Cycles with two host atoms on wrong sites weren't tried, so the barrier is an upper bound. Its own record lists a doubt.", "r²SCAN": 2.46, "PBEsol": 2.51, "RPBE": 2.24, "optB86b-vdW": 2.33}, {"member": "K", "r²SCAN": 4.33, "PBEsol": 4.22, "RPBE": 4.08, "optB86b-vdW": 4.08}, {"member": "Ca", "r²SCAN": 4.27, "PBEsol": 4.18, "RPBE": 4.02, "optB86b-vdW": 4.01}, {"member": "Sc", "r²SCAN": 3.66, "PBEsol": 3.56, "RPBE": 3.37, "optB86b-vdW": 3.37}, {"member": "Ti", "r²SCAN": 3.24, "PBEsol": 3.18, "RPBE": 2.95, "optB86b-vdW": 3.02}, {"member": "V", "r²SCAN": 3.03, "PBEsol": 2.97, "RPBE": 2.76, "optB86b-vdW": 2.84}, {"member": "Cr", "r²SCAN": 2.67, "PBEsol": 2.71, "RPBE": 2.43, "optB86b-vdW": 2.56}, {"member": "Mn", "note": "A host atom's hop limits the path, and atoms can take wrong sites well under its top. Cycles with two host atoms on wrong sites weren't tried, so the barrier is an upper bound. Its own record lists a doubt.", "r²SCAN": 2.75, "PBEsol": 2.16, "RPBE": 2.21, "optB86b-vdW": 2.08}, {"member": "Fe", "note": "A host atom's hop limits the path, and atoms can take wrong sites well under its top. Cycles with two host atoms on wrong sites weren't tried, so the barrier is an upper bound. Its own record lists a doubt.", "r²SCAN": 2.38, "PBEsol": 2.31, "RPBE": 2.15, "optB86b-vdW": 2.17}, {"member": "Co", "note": "A host atom's hop limits the path, and atoms can take wrong sites well under its top. Cycles with two host atoms on wrong sites weren't tried, so the barrier is an upper bound. Its own record lists a doubt.", "r²SCAN": 2.19, "PBEsol": 2.09, "RPBE": 1.94, "optB86b-vdW": 1.95}, {"member": "Ni", "note": "A host atom's hop limits the path, and atoms can take wrong sites well under its top. Cycles with two host atoms on wrong sites weren't tried, so the barrier is an upper bound. Its own record lists a doubt.", "r²SCAN": 2.07, "PBEsol": 2.07, "RPBE": 1.95, "optB86b-vdW": 1.96}, {"member": "Cu", "note": "A host atom's hop limits the path, and atoms can take wrong sites well under its top. Cycles with two host atoms on wrong sites weren't tried, so the barrier is an upper bound. Its own record lists a doubt.", "r²SCAN": 2.28, "PBEsol": 2.29, "RPBE": 2.17, "optB86b-vdW": 2.18}, {"member": "Zn", "note": "A host atom's hop limits the path, and atoms can take wrong sites well under its top. Cycles with two host atoms on wrong sites weren't tried, so the barrier is an upper bound. Its own record lists a doubt.", "r²SCAN": 2.49, "PBEsol": 2.51, "RPBE": 2.38, "optB86b-vdW": 2.39}, {"member": "Ga", "note": "A host atom's hop limits the path, and atoms can take wrong sites well under its top. Cycles with two host atoms on wrong sites weren't tried, so the barrier is an upper bound. Its own record lists a doubt.", "r²SCAN": 2.39, "PBEsol": 2.44, "RPBE": 2.27, "optB86b-vdW": 2.32}, {"member": "Ge", "note": "A host atom's hop limits the path, and atoms can take wrong sites well under its top. Cycles with two host atoms on wrong sites weren't tried, so the barrier is an upper bound. Its own record lists a doubt.", "r²SCAN": 2.19, "PBEsol": 2.24, "RPBE": 2.05, "optB86b-vdW": 2.13}, {"member": "Y", "r²SCAN": 4.54, "PBEsol": 4.43, "RPBE": 4.22, "optB86b-vdW": 4.25}, {"member": "Zr", "r²SCAN": 3.73, "PBEsol": 3.62, "RPBE": 3.41, "optB86b-vdW": 3.45}, {"member": "Nb", "r²SCAN": 3.42, "PBEsol": 3.33, "RPBE": 3.11, "optB86b-vdW": 3.17}, {"member": "Mo (the host's own)", "note": "A host atom's hop limits the path, and atoms can take wrong sites well under its top. Cycles with two host atoms on wrong sites weren't tried, so the barrier is an upper bound. Its own record lists a doubt.", "r²SCAN": 3.27, "PBEsol": 3.2, "RPBE": 2.98, "optB86b-vdW": 3.04}, {"member": "Ru", "note": "A host atom's hop limits the path, and atoms can take wrong sites well under its top. Cycles with two host atoms on wrong sites weren't tried, so the barrier is an upper bound. Its own record lists a doubt.", "r²SCAN": 3.04, "PBEsol": 3.0, "RPBE": 2.77, "optB86b-vdW": 2.85}, {"member": "Rh", "note": "A host atom's hop limits the path, and atoms can take wrong sites well under its top. Cycles with two host atoms on wrong sites weren't tried, so the barrier is an upper bound. Its own record lists a doubt.", "r²SCAN": 2.99, "PBEsol": 2.96, "RPBE": 2.74, "optB86b-vdW": 2.81}, {"member": "Pd", "note": "A host atom's hop limits the path, and atoms can take wrong sites well under its top. Cycles with two host atoms on wrong sites weren't tried, so the barrier is an upper bound. Its own record lists a doubt.", "r²SCAN": 3.1, "PBEsol": 3.09, "RPBE": 2.87, "optB86b-vdW": 2.94}, {"member": "Ag", "note": "A host atom's hop limits the path, and atoms can take wrong sites well under its top. Cycles with two host atoms on wrong sites weren't tried, so the barrier is an upper bound. Its own record lists a doubt.", "r²SCAN": 3.39, "PBEsol": 3.37, "RPBE": 3.16, "optB86b-vdW": 3.22}, {"member": "Cd", "note": "A host atom's hop limits the path, and atoms can take wrong sites well under its top. Cycles with two host atoms on wrong sites weren't tried, so the barrier is an upper bound. Its own record lists a doubt.", "r²SCAN": 3.53, "PBEsol": 3.49, "RPBE": 3.26, "optB86b-vdW": 3.33}, {"member": "In", "note": "A host atom's hop limits the path, and atoms can take wrong sites well under its top. Cycles with two host atoms on wrong sites weren't tried, so the barrier is an upper bound. Its own record lists a doubt.", "r²SCAN": 3.54, "PBEsol": 3.5, "RPBE": 3.26, "optB86b-vdW": 3.34}, {"member": "Sn", "note": "A host atom's hop limits the path, and atoms can take wrong sites well under its top. Cycles with two host atoms on wrong sites weren't tried, so the barrier is an upper bound. Its own record lists a doubt.", "r²SCAN": 3.48, "PBEsol": 3.49, "RPBE": 3.24, "optB86b-vdW": 3.32}, {"member": "Sb", "note": "A host atom's hop limits the path, and atoms can take wrong sites well under its top. Cycles with two host atoms on wrong sites weren't tried, so the barrier is an upper bound. Its own record lists a doubt.", "r²SCAN": 2.98, "PBEsol": 3.05, "RPBE": 2.8, "optB86b-vdW": 2.9}, {"member": "La", "r²SCAN": 4.98, "PBEsol": 4.85, "RPBE": 4.62, "optB86b-vdW": 4.71}, {"member": "Hf", "r²SCAN": 3.71, "PBEsol": 3.6, "RPBE": 3.42, "optB86b-vdW": 3.47}, {"member": "Ta", "note": "A host atom's hop limits the path, and atoms can take wrong sites well under its top. Cycles with two host atoms on wrong sites weren't tried, so the barrier is an upper bound. Its own record lists a doubt.", "r²SCAN": 3.45, "PBEsol": 3.39, "RPBE": 3.17, "optB86b-vdW": 3.22}, {"member": "W", "note": "A host atom's hop limits the path, and atoms can take wrong sites well under its top. Cycles with two host atoms on wrong sites weren't tried, so the barrier is an upper bound. Its own record lists a doubt.", "r²SCAN": 3.29, "PBEsol": 3.24, "RPBE": 3.0, "optB86b-vdW": 3.08}, {"member": "Re", "r²SCAN": 3.14, "PBEsol": 3.06, "RPBE": 2.83, "optB86b-vdW": 2.9}, {"member": "Os", "note": "A host atom's hop limits the path, and atoms can take wrong sites well under its top. Cycles with two host atoms on wrong sites weren't tried, so the barrier is an upper bound. Its own record lists a doubt.", "r²SCAN": 3.07, "PBEsol": 3.02, "RPBE": 2.77, "optB86b-vdW": 2.86}, {"member": "Ir", "note": "A host atom's hop limits the path, and atoms can take wrong sites well under its top. Cycles with two host atoms on wrong sites weren't tried, so the barrier is an upper bound. Its own record lists a doubt.", "r²SCAN": 3.01, "PBEsol": 2.99, "RPBE": 2.74, "optB86b-vdW": 2.83}, {"member": "Pt", "note": "A host atom's hop limits the path, and atoms can take wrong sites well under its top. Cycles with two host atoms on wrong sites weren't tried, so the barrier is an upper bound. Its own record lists a doubt.", "r²SCAN": 3.06, "PBEsol": 3.05, "RPBE": 2.81, "optB86b-vdW": 2.9}, {"member": "Au", "note": "A host atom's hop limits the path, and atoms can take wrong sites well under its top. Cycles with two host atoms on wrong sites weren't tried, so the barrier is an upper bound. Its own record lists a doubt.", "r²SCAN": 3.32, "PBEsol": 3.32, "RPBE": 3.09, "optB86b-vdW": 3.18}, {"member": "Bi", "note": "A host atom's hop limits the path, and atoms can take wrong sites well under its top. Cycles with two host atoms on wrong sites weren't tried, so the barrier is an upper bound. Its own record lists a doubt.", "r²SCAN": 3.75, "PBEsol": 3.71, "RPBE": 3.46, "optB86b-vdW": 3.54}], "agreement": {"margin": 0.05, "all methods": {"on_each_member's_sign": {"agree": 40, "disagree": 0}, "on_each_pair's_order": {"agree": 703, "disagree": 8, "too_close_to_tell": 69}}, "PBEsol against r²SCAN": {"on_each_member's_sign": {"agree": 40, "disagree": 0}, "on_each_pair's_order": {"agree": 714, "disagree": 8, "too_close_to_tell": 58}, "mean_difference": -0.052, "mean_absolute_difference_as_percent_of_the_mean_size": 2.1, "mean_absolute_difference_in_changes_between_members_as_percent_of_their_mean_size": 10.6}, "RPBE against r²SCAN": {"on_each_member's_sign": {"agree": 40, "disagree": 0}, "on_each_pair's_order": {"agree": 717, "disagree": 3, "too_close_to_tell": 60}, "mean_difference": -0.253, "mean_absolute_difference_as_percent_of_the_mean_size": 8.0, "mean_absolute_difference_in_changes_between_members_as_percent_of_their_mean_size": 9.9}, "optB86b-vdW against r²SCAN": {"on_each_member's_sign": {"agree": 40, "disagree": 0}, "on_each_pair's_order": {"agree": 708, "disagree": 7, "too_close_to_tell": 65}, "mean_difference": -0.201, "mean_absolute_difference_as_percent_of_the_mean_size": 6.4, "mean_absolute_difference_in_changes_between_members_as_percent_of_their_mean_size": 11.4}}}, {"quantity": "the activation energy at a fixed concentration of vacancies, in eV", "methods_and_checks": ["Calculated in the DFT code at 0 K, at r²SCAN's structures, which began from a learned potential's search. The other methods are single points. In compounds, activation energies were on average 51% off the measured ones, and 9 of 10 were too high. That misses our mark for the values."], "members": [{"member": "Li", "r²SCAN": 2.28, "PBEsol": 2.23, "RPBE": 2.06, "optB86b-vdW": 2.11}, {"member": "Be", "note": "A host atom's hop limits the path, and atoms can take wrong sites well under its top. Cycles with two host atoms on wrong sites weren't tried, so the barrier is an upper bound. Its own record lists a doubt.", "r²SCAN": 1.46, "PBEsol": 1.45, "RPBE": 1.27, "optB86b-vdW": 1.31}, {"member": "Na", "r²SCAN": 2.54, "PBEsol": 2.49, "RPBE": 2.26, "optB86b-vdW": 2.37}, {"member": "Al", "note": "A host atom's hop limits the path, and atoms can take wrong sites well under its top. Cycles with two host atoms on wrong sites weren't tried, so the barrier is an upper bound. Its own record lists a doubt.", "r²SCAN": 2.16, "PBEsol": 2.12, "RPBE": 1.92, "optB86b-vdW": 1.97}, {"member": "K", "r²SCAN": 1.96, "PBEsol": 2.1, "RPBE": 1.75, "optB86b-vdW": 1.93}, {"member": "Ca", "r²SCAN": 2.65, "PBEsol": 2.66, "RPBE": 2.37, "optB86b-vdW": 2.51}, {"member": "Sc", "r²SCAN": 3.13, "PBEsol": 3.07, "RPBE": 2.82, "optB86b-vdW": 2.92}, {"member": "Ti", "r²SCAN": 3.29, "PBEsol": 3.22, "RPBE": 2.98, "optB86b-vdW": 3.06}, {"member": "V", "r²SCAN": 3.07, "PBEsol": 3.01, "RPBE": 2.8, "optB86b-vdW": 2.87}, {"member": "Cr", "r²SCAN": 2.65, "PBEsol": 2.69, "RPBE": 2.42, "optB86b-vdW": 2.54}, {"member": "Mn", "note": "A host atom's hop limits the path, and atoms can take wrong sites well under its top. Cycles with two host atoms on wrong sites weren't tried, so the barrier is an upper bound. Its own record lists a doubt.", "r²SCAN": 2.55, "PBEsol": 2.34, "RPBE": 2.21, "optB86b-vdW": 2.2}, {"member": "Fe", "note": "A host atom's hop limits the path, and atoms can take wrong sites well under its top. Cycles with two host atoms on wrong sites weren't tried, so the barrier is an upper bound. Its own record lists a doubt.", "r²SCAN": 2.28, "PBEsol": 2.12, "RPBE": 2.0, "optB86b-vdW": 2.0}, {"member": "Co", "note": "A host atom's hop limits the path, and atoms can take wrong sites well under its top. Cycles with two host atoms on wrong sites weren't tried, so the barrier is an upper bound. Its own record lists a doubt.", "r²SCAN": 1.99, "PBEsol": 1.84, "RPBE": 1.72, "optB86b-vdW": 1.71}, {"member": "Ni", "note": "A host atom's hop limits the path, and atoms can take wrong sites well under its top. Cycles with two host atoms on wrong sites weren't tried, so the barrier is an upper bound. Its own record lists a doubt.", "r²SCAN": 1.72, "PBEsol": 1.68, "RPBE": 1.57, "optB86b-vdW": 1.56}, {"member": "Cu", "note": "A host atom's hop limits the path, and atoms can take wrong sites well under its top. Cycles with two host atoms on wrong sites weren't tried, so the barrier is an upper bound. Its own record lists a doubt.", "r²SCAN": 1.74, "PBEsol": 1.7, "RPBE": 1.59, "optB86b-vdW": 1.58}, {"member": "Zn", "note": "A host atom's hop limits the path, and atoms can take wrong sites well under its top. Cycles with two host atoms on wrong sites weren't tried, so the barrier is an upper bound. Its own record lists a doubt.", "r²SCAN": 1.87, "PBEsol": 1.83, "RPBE": 1.7, "optB86b-vdW": 1.71}, {"member": "Ga", "note": "A host atom's hop limits the path, and atoms can take wrong sites well under its top. Cycles with two host atoms on wrong sites weren't tried, so the barrier is an upper bound. Its own record lists a doubt.", "r²SCAN": 1.78, "PBEsol": 1.76, "RPBE": 1.62, "optB86b-vdW": 1.63}, {"member": "Ge", "note": "A host atom's hop limits the path, and atoms can take wrong sites well under its top. Cycles with two host atoms on wrong sites weren't tried, so the barrier is an upper bound. Its own record lists a doubt.", "r²SCAN": 1.62, "PBEsol": 1.65, "RPBE": 1.51, "optB86b-vdW": 1.53}, {"member": "Y", "r²SCAN": 2.75, "PBEsol": 2.73, "RPBE": 2.47, "optB86b-vdW": 2.58}, {"member": "Zr", "r²SCAN": 3.09, "PBEsol": 3.03, "RPBE": 2.8, "optB86b-vdW": 2.88}, {"member": "Nb", "r²SCAN": 3.3, "PBEsol": 3.23, "RPBE": 3.0, "optB86b-vdW": 3.07}, {"member": "Ru", "note": "A host atom's hop limits the path, and atoms can take wrong sites well under its top. Cycles with two host atoms on wrong sites weren't tried, so the barrier is an upper bound. Its own record lists a doubt.", "r²SCAN": 2.6, "PBEsol": 2.56, "RPBE": 2.35, "optB86b-vdW": 2.41}, {"member": "Rh", "note": "A host atom's hop limits the path, and atoms can take wrong sites well under its top. Cycles with two host atoms on wrong sites weren't tried, so the barrier is an upper bound. Its own record lists a doubt.", "r²SCAN": 2.21, "PBEsol": 2.18, "RPBE": 1.99, "optB86b-vdW": 2.04}, {"member": "Pd", "note": "A host atom's hop limits the path, and atoms can take wrong sites well under its top. Cycles with two host atoms on wrong sites weren't tried, so the barrier is an upper bound. Its own record lists a doubt.", "r²SCAN": 1.95, "PBEsol": 1.94, "RPBE": 1.75, "optB86b-vdW": 1.8}, {"member": "Ag", "note": "A host atom's hop limits the path, and atoms can take wrong sites well under its top. Cycles with two host atoms on wrong sites weren't tried, so the barrier is an upper bound. Its own record lists a doubt.", "r²SCAN": 1.9, "PBEsol": 1.89, "RPBE": 1.7, "optB86b-vdW": 1.75}, {"member": "Cd", "note": "A host atom's hop limits the path, and atoms can take wrong sites well under its top. Cycles with two host atoms on wrong sites weren't tried, so the barrier is an upper bound. Its own record lists a doubt.", "r²SCAN": 1.9, "PBEsol": 1.83, "RPBE": 1.64, "optB86b-vdW": 1.69}, {"member": "In", "note": "A host atom's hop limits the path, and atoms can take wrong sites well under its top. Cycles with two host atoms on wrong sites weren't tried, so the barrier is an upper bound. Its own record lists a doubt.", "r²SCAN": 1.91, "PBEsol": 1.82, "RPBE": 1.64, "optB86b-vdW": 1.68}, {"member": "Sn", "note": "A host atom's hop limits the path, and atoms can take wrong sites well under its top. Cycles with two host atoms on wrong sites weren't tried, so the barrier is an upper bound. Its own record lists a doubt.", "r²SCAN": 1.89, "PBEsol": 1.84, "RPBE": 1.68, "optB86b-vdW": 1.7}, {"member": "Sb", "note": "A host atom's hop limits the path, and atoms can take wrong sites well under its top. Cycles with two host atoms on wrong sites weren't tried, so the barrier is an upper bound. Its own record lists a doubt.", "r²SCAN": 1.38, "PBEsol": 1.44, "RPBE": 1.3, "optB86b-vdW": 1.3}, {"member": "La", "r²SCAN": 1.83, "PBEsol": 1.9, "RPBE": 1.67, "optB86b-vdW": 1.75}, {"member": "Hf", "r²SCAN": 3.18, "PBEsol": 3.07, "RPBE": 2.86, "optB86b-vdW": 2.96}, {"member": "Ta", "note": "A host atom's hop limits the path, and atoms can take wrong sites well under its top. Cycles with two host atoms on wrong sites weren't tried, so the barrier is an upper bound. Its own record lists a doubt.", "r²SCAN": 3.31, "PBEsol": 3.24, "RPBE": 3.01, "optB86b-vdW": 3.08}, {"member": "W", "note": "A host atom's hop limits the path, and atoms can take wrong sites well under its top. Cycles with two host atoms on wrong sites weren't tried, so the barrier is an upper bound. Its own record lists a doubt.", "r²SCAN": 3.26, "PBEsol": 3.2, "RPBE": 2.97, "optB86b-vdW": 3.04}, {"member": "Re", "r²SCAN": 2.95, "PBEsol": 2.89, "RPBE": 2.66, "optB86b-vdW": 2.72}, {"member": "Os", "note": "A host atom's hop limits the path, and atoms can take wrong sites well under its top. Cycles with two host atoms on wrong sites weren't tried, so the barrier is an upper bound. Its own record lists a doubt.", "r²SCAN": 2.61, "PBEsol": 2.55, "RPBE": 2.33, "optB86b-vdW": 2.39}, {"member": "Ir", "note": "A host atom's hop limits the path, and atoms can take wrong sites well under its top. Cycles with two host atoms on wrong sites weren't tried, so the barrier is an upper bound. Its own record lists a doubt.", "r²SCAN": 2.17, "PBEsol": 2.15, "RPBE": 1.95, "optB86b-vdW": 1.99}, {"member": "Pt", "note": "A host atom's hop limits the path, and atoms can take wrong sites well under its top. Cycles with two host atoms on wrong sites weren't tried, so the barrier is an upper bound. Its own record lists a doubt.", "r²SCAN": 1.79, "PBEsol": 1.78, "RPBE": 1.59, "optB86b-vdW": 1.63}, {"member": "Au", "note": "A host atom's hop limits the path, and atoms can take wrong sites well under its top. Cycles with two host atoms on wrong sites weren't tried, so the barrier is an upper bound. Its own record lists a doubt.", "r²SCAN": 1.59, "PBEsol": 1.6, "RPBE": 1.42, "optB86b-vdW": 1.46}, {"member": "Bi", "note": "A host atom's hop limits the path, and atoms can take wrong sites well under its top. Cycles with two host atoms on wrong sites weren't tried, so the barrier is an upper bound. Its own record lists a doubt.", "r²SCAN": 1.5, "PBEsol": 1.47, "RPBE": 1.35, "optB86b-vdW": 1.34}], "agreement": {"margin": 0.05, "all methods": {"on_each_member's_sign": {"agree": 39, "disagree": 0}, "on_each_pair's_order": {"agree": 655, "disagree": 5, "too_close_to_tell": 81}}, "PBEsol against r²SCAN": {"on_each_member's_sign": {"agree": 39, "disagree": 0}, "on_each_pair's_order": {"agree": 667, "disagree": 5, "too_close_to_tell": 69}, "mean_difference": -0.0387, "mean_absolute_difference_as_percent_of_the_mean_size": 2.5, "mean_absolute_difference_in_changes_between_members_as_percent_of_their_mean_size": 9.5}, "RPBE against r²SCAN": {"on_each_member's_sign": {"agree": 39, "disagree": 0}, "on_each_pair's_order": {"agree": 669, "disagree": 0, "too_close_to_tell": 72}, "mean_difference": -0.234, "mean_absolute_difference_as_percent_of_the_mean_size": 10.1, "mean_absolute_difference_in_changes_between_members_as_percent_of_their_mean_size": 10.5}, "optB86b-vdW against r²SCAN": {"on_each_member's_sign": {"agree": 39, "disagree": 0}, "on_each_pair's_order": {"agree": 669, "disagree": 2, "too_close_to_tell": 70}, "mean_difference": -0.181, "mean_absolute_difference_as_percent_of_the_mean_size": 7.8, "mean_absolute_difference_in_changes_between_members_as_percent_of_their_mean_size": 9.5}}}, {"quantity": "the binding energy of the lowest pair of the guest and a vacancy, positive where they attract, in eV", "methods_and_checks": ["Calculated in the DFT code at 0 K, at r²SCAN's structures, which began from a learned potential's search. The other methods are single points. In compounds, activation energies were on average 51% off the measured ones, and 9 of 10 were too high. That misses our mark for the values."], "members": [{"member": "Li", "r²SCAN": 0.17, "PBEsol": 0.19, "RPBE": 0.18, "optB86b-vdW": 0.16}, {"member": "Be", "note": "A host atom's hop limits the path, and atoms can take wrong sites well under its top. Cycles with two host atoms on wrong sites weren't tried, so the barrier is an upper bound. Its own record lists a doubt.", "r²SCAN": 0.06, "PBEsol": 0.04, "RPBE": 0.05, "optB86b-vdW": 0.04}, {"member": "Na", "r²SCAN": 1.04, "PBEsol": 1.06, "RPBE": 1.1, "optB86b-vdW": 1.01}, {"member": "Al", "note": "A host atom's hop limits the path, and atoms can take wrong sites well under its top. Cycles with two host atoms on wrong sites weren't tried, so the barrier is an upper bound. Its own record lists a doubt.", "r²SCAN": 0.3, "PBEsol": 0.39, "RPBE": 0.32, "optB86b-vdW": 0.37}, {"member": "K", "r²SCAN": 2.37, "PBEsol": 2.13, "RPBE": 2.33, "optB86b-vdW": 2.15}, {"member": "Ca", "r²SCAN": 1.62, "PBEsol": 1.52, "RPBE": 1.65, "optB86b-vdW": 1.5}, {"member": "Sc", "r²SCAN": 0.53, "PBEsol": 0.49, "RPBE": 0.55, "optB86b-vdW": 0.46}, {"member": "Ti", "r²SCAN": -0.05, "PBEsol": -0.04, "RPBE": -0.03, "optB86b-vdW": -0.04}, {"member": "V", "r²SCAN": -0.04, "PBEsol": -0.04, "RPBE": -0.03, "optB86b-vdW": -0.04}, {"member": "Cr", "r²SCAN": 0.02, "PBEsol": 0.02, "RPBE": 0.01, "optB86b-vdW": 0.02}, {"member": "Mn", "note": "A host atom's hop limits the path, and atoms can take wrong sites well under its top. Cycles with two host atoms on wrong sites weren't tried, so the barrier is an upper bound. Its own record lists a doubt.", "r²SCAN": 0.2, "PBEsol": -0.18, "RPBE": 0.0, "optB86b-vdW": -0.12}, {"member": "Fe", "note": "A host atom's hop limits the path, and atoms can take wrong sites well under its top. Cycles with two host atoms on wrong sites weren't tried, so the barrier is an upper bound. Its own record lists a doubt.", "r²SCAN": 0.1, "PBEsol": 0.19, "RPBE": 0.14, "optB86b-vdW": 0.17}, {"member": "Co", "note": "A host atom's hop limits the path, and atoms can take wrong sites well under its top. Cycles with two host atoms on wrong sites weren't tried, so the barrier is an upper bound. Its own record lists a doubt.", "r²SCAN": 0.2, "PBEsol": 0.25, "RPBE": 0.23, "optB86b-vdW": 0.24}, {"member": "Ni", "note": "A host atom's hop limits the path, and atoms can take wrong sites well under its top. Cycles with two host atoms on wrong sites weren't tried, so the barrier is an upper bound. Its own record lists a doubt.", "r²SCAN": 0.35, "PBEsol": 0.39, "RPBE": 0.39, "optB86b-vdW": 0.4}, {"member": "Cu", "note": "A host atom's hop limits the path, and atoms can take wrong sites well under its top. Cycles with two host atoms on wrong sites weren't tried, so the barrier is an upper bound. Its own record lists a doubt.", "r²SCAN": 0.54, "PBEsol": 0.59, "RPBE": 0.59, "optB86b-vdW": 0.6}, {"member": "Zn", "note": "A host atom's hop limits the path, and atoms can take wrong sites well under its top. Cycles with two host atoms on wrong sites weren't tried, so the barrier is an upper bound. Its own record lists a doubt.", "r²SCAN": 0.62, "PBEsol": 0.68, "RPBE": 0.67, "optB86b-vdW": 0.69}, {"member": "Ga", "note": "A host atom's hop limits the path, and atoms can take wrong sites well under its top. Cycles with two host atoms on wrong sites weren't tried, so the barrier is an upper bound. Its own record lists a doubt.", "r²SCAN": 0.61, "PBEsol": 0.68, "RPBE": 0.65, "optB86b-vdW": 0.69}, {"member": "Ge", "note": "A host atom's hop limits the path, and atoms can take wrong sites well under its top. Cycles with two host atoms on wrong sites weren't tried, so the barrier is an upper bound. Its own record lists a doubt.", "r²SCAN": 0.56, "PBEsol": 0.6, "RPBE": 0.54, "optB86b-vdW": 0.6}, {"member": "Y", "r²SCAN": 1.79, "PBEsol": 1.69, "RPBE": 1.75, "optB86b-vdW": 1.67}, {"member": "Zr", "r²SCAN": 0.64, "PBEsol": 0.59, "RPBE": 0.61, "optB86b-vdW": 0.57}, {"member": "Nb", "r²SCAN": 0.11, "PBEsol": 0.11, "RPBE": 0.11, "optB86b-vdW": 0.1}, {"member": "Ru", "note": "A host atom's hop limits the path, and atoms can take wrong sites well under its top. Cycles with two host atoms on wrong sites weren't tried, so the barrier is an upper bound. Its own record lists a doubt.", "r²SCAN": 0.44, "PBEsol": 0.44, "RPBE": 0.42, "optB86b-vdW": 0.44}, {"member": "Rh", "note": "A host atom's hop limits the path, and atoms can take wrong sites well under its top. Cycles with two host atoms on wrong sites weren't tried, so the barrier is an upper bound. Its own record lists a doubt.", "r²SCAN": 0.78, "PBEsol": 0.78, "RPBE": 0.75, "optB86b-vdW": 0.77}, {"member": "Pd", "note": "A host atom's hop limits the path, and atoms can take wrong sites well under its top. Cycles with two host atoms on wrong sites weren't tried, so the barrier is an upper bound. Its own record lists a doubt.", "r²SCAN": 1.15, "PBEsol": 1.15, "RPBE": 1.12, "optB86b-vdW": 1.14}, {"member": "Ag", "note": "A host atom's hop limits the path, and atoms can take wrong sites well under its top. Cycles with two host atoms on wrong sites weren't tried, so the barrier is an upper bound. Its own record lists a doubt.", "r²SCAN": 1.48, "PBEsol": 1.48, "RPBE": 1.46, "optB86b-vdW": 1.47}, {"member": "Cd", "note": "A host atom's hop limits the path, and atoms can take wrong sites well under its top. Cycles with two host atoms on wrong sites weren't tried, so the barrier is an upper bound. Its own record lists a doubt.", "r²SCAN": 1.64, "PBEsol": 1.65, "RPBE": 1.63, "optB86b-vdW": 1.64}, {"member": "In", "note": "A host atom's hop limits the path, and atoms can take wrong sites well under its top. Cycles with two host atoms on wrong sites weren't tried, so the barrier is an upper bound. Its own record lists a doubt.", "r²SCAN": 1.63, "PBEsol": 1.68, "RPBE": 1.62, "optB86b-vdW": 1.66}, {"member": "Sn", "note": "A host atom's hop limits the path, and atoms can take wrong sites well under its top. Cycles with two host atoms on wrong sites weren't tried, so the barrier is an upper bound. Its own record lists a doubt.", "r²SCAN": 1.59, "PBEsol": 1.65, "RPBE": 1.56, "optB86b-vdW": 1.62}, {"member": "Sb", "note": "A host atom's hop limits the path, and atoms can take wrong sites well under its top. Cycles with two host atoms on wrong sites weren't tried, so the barrier is an upper bound. Its own record lists a doubt.", "r²SCAN": 1.6, "PBEsol": 1.61, "RPBE": 1.51, "optB86b-vdW": 1.59}, {"member": "La", "r²SCAN": 3.15, "PBEsol": 2.95, "RPBE": 2.95, "optB86b-vdW": 2.96}, {"member": "Hf", "r²SCAN": 0.53, "PBEsol": 0.52, "RPBE": 0.56, "optB86b-vdW": 0.5}, {"member": "Ta", "note": "A host atom's hop limits the path, and atoms can take wrong sites well under its top. Cycles with two host atoms on wrong sites weren't tried, so the barrier is an upper bound. Its own record lists a doubt.", "r²SCAN": 0.14, "PBEsol": 0.15, "RPBE": 0.15, "optB86b-vdW": 0.14}, {"member": "W", "note": "A host atom's hop limits the path, and atoms can take wrong sites well under its top. Cycles with two host atoms on wrong sites weren't tried, so the barrier is an upper bound. Its own record lists a doubt.", "r²SCAN": 0.03, "PBEsol": 0.04, "RPBE": 0.03, "optB86b-vdW": 0.04}, {"member": "Re", "r²SCAN": 0.19, "PBEsol": 0.18, "RPBE": 0.17, "optB86b-vdW": 0.17}, {"member": "Os", "note": "A host atom's hop limits the path, and atoms can take wrong sites well under its top. Cycles with two host atoms on wrong sites weren't tried, so the barrier is an upper bound. Its own record lists a doubt.", "r²SCAN": 0.46, "PBEsol": 0.47, "RPBE": 0.43, "optB86b-vdW": 0.47}, {"member": "Ir", "note": "A host atom's hop limits the path, and atoms can take wrong sites well under its top. Cycles with two host atoms on wrong sites weren't tried, so the barrier is an upper bound. Its own record lists a doubt.", "r²SCAN": 0.84, "PBEsol": 0.84, "RPBE": 0.79, "optB86b-vdW": 0.84}, {"member": "Pt", "note": "A host atom's hop limits the path, and atoms can take wrong sites well under its top. Cycles with two host atoms on wrong sites weren't tried, so the barrier is an upper bound. Its own record lists a doubt.", "r²SCAN": 1.27, "PBEsol": 1.27, "RPBE": 1.21, "optB86b-vdW": 1.27}, {"member": "Au", "note": "A host atom's hop limits the path, and atoms can take wrong sites well under its top. Cycles with two host atoms on wrong sites weren't tried, so the barrier is an upper bound. Its own record lists a doubt.", "r²SCAN": 1.73, "PBEsol": 1.72, "RPBE": 1.67, "optB86b-vdW": 1.72}, {"member": "Bi", "note": "A host atom's hop limits the path, and atoms can take wrong sites well under its top. Cycles with two host atoms on wrong sites weren't tried, so the barrier is an upper bound. Its own record lists a doubt.", "r²SCAN": 2.25, "PBEsol": 2.24, "RPBE": 2.11, "optB86b-vdW": 2.19}], "agreement": {"margin": 0.05, "all methods": {"on_each_member's_sign": {"agree": 33, "disagree": 1, "too_close_to_tell": 5}, "on_each_pair's_order": {"agree": 669, "disagree": 11, "too_close_to_tell": 61}}, "PBEsol against r²SCAN": {"on_each_member's_sign": {"agree": 33, "disagree": 1, "too_close_to_tell": 5}, "on_each_pair's_order": {"agree": 678, "disagree": 9, "too_close_to_tell": 54}, "mean_difference": -0.0121, "mean_absolute_difference_as_percent_of_the_mean_size": 5.7, "mean_absolute_difference_in_changes_between_members_as_percent_of_their_mean_size": 9.3}, "RPBE against r²SCAN": {"on_each_member's_sign": {"agree": 33, "disagree": 0, "too_close_to_tell": 6}, "on_each_pair's_order": {"agree": 680, "disagree": 3, "too_close_to_tell": 58}, "mean_difference": -0.0177, "mean_absolute_difference_as_percent_of_the_mean_size": 4.9, "mean_absolute_difference_in_changes_between_members_as_percent_of_their_mean_size": 7.1}, "optB86b-vdW against r²SCAN": {"on_each_member's_sign": {"agree": 33, "disagree": 1, "too_close_to_tell": 5}, "on_each_pair's_order": {"agree": 680, "disagree": 8, "too_close_to_tell": 53}, "mean_difference": -0.0197, "mean_absolute_difference_as_percent_of_the_mean_size": 5.8, "mean_absolute_difference_in_changes_between_members_as_percent_of_their_mean_size": 9.2}}}]}